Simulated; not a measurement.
{"series": "Ions by the loss of X from N(O)X, in the gas", "what_changes": "the ligand X", "about": "These values are gathered from the members' own records, and the series may have further members that aren't given here. A pair of members is compared in the methods that have both. The methods disagree on it if two put it in opposite orders, each by more than any stated margin, and it's otherwise too close to tell if one is within that margin. Signs are counted likewise. A percentage is null where the mean size is within the margin. Agreement between methods doesn't show that they're right.", "quantities": [{"quantity": "the threshold at 0 K of dissociative attachment, with the electron on what is lost, in eV", "methods_and_checks": ["A threshold is the least energy that an electron has to bring for the parts at rest, with no barrier or resonance calculated, and a negative one means that the step gives out energy. Single points in PySCF, in a triple-zeta basis with diffuse functions (quadruple zeta for CCSD(T)), on ωB97X-D3(BJ) structures, with a shared spin–orbit shift and, unless the value is vertical, zero-point energy. A member may never have been made. Each ion has the lowest form that any start reached. Other isomers weren't searched for, and may lie lower. Thresholds of attachment aren't checked against measurements."], "members": [{"member": "e⁻ + HNO → NO + H⁻ (X = H)", "ωB97M-V": 1.22, "PBE0-D3(BJ)": 1.29, "r²SCAN-D4": 1.2, "B2GP-PLYP-D3(BJ)": 1.33, "CCSD(T)": 1.28}, {"member": "e⁻ + ClNO → NO + Cl⁻ (X = Cl)", "ωB97M-V": -2.05, "PBE0-D3(BJ)": -1.85, "r²SCAN-D4": -1.67, "B2GP-PLYP-D3(BJ)": -2.04, "CCSD(T)": -1.99}, {"member": "e⁻ + BrNO → NO + Br⁻ (X = Br)", "ωB97M-V": -2.25, "PBE0-D3(BJ)": -2.02, "r²SCAN-D4": -1.81, "B2GP-PLYP-D3(BJ)": -2.18, "CCSD(T)": -2.17}, {"member": "e⁻ + NOI → NO + I⁻ (X = I)", "ωB97M-V": -2.5, "PBE0-D3(BJ)": -2.23, "r²SCAN-D4": -2.0, "B2GP-PLYP-D3(BJ)": -2.36, "CCSD(T)": -2.34}], "agreement": {"margin": 0.05, "all methods": {"on_each_member's_sign": {"agree": 4, "disagree": 0}, "on_each_pair's_order": {"agree": 6, "disagree": 0}}, "PBE0-D3(BJ) against ωB97M-V": {"on_each_member's_sign": {"agree": 4, "disagree": 0}, "on_each_pair's_order": {"agree": 6, "disagree": 0}, "mean_difference": 0.192, "mean_absolute_difference_as_percent_of_the_mean_size": 9.6, "mean_absolute_difference_in_changes_between_members_as_percent_of_their_mean_size": 5.5}, "r²SCAN-D4 against ωB97M-V": {"on_each_member's_sign": {"agree": 4, "disagree": 0}, "on_each_pair's_order": {"agree": 6, "disagree": 0}, "mean_difference": 0.325, "mean_absolute_difference_as_percent_of_the_mean_size": 16.7, "mean_absolute_difference_in_changes_between_members_as_percent_of_their_mean_size": 14.3}, "B2GP-PLYP-D3(BJ) against ωB97M-V": {"on_each_member's_sign": {"agree": 4, "disagree": 0}, "on_each_pair's_order": {"agree": 6, "disagree": 0}, "mean_difference": 0.0825, "mean_absolute_difference_as_percent_of_the_mean_size": 4.1, "mean_absolute_difference_in_changes_between_members_as_percent_of_their_mean_size": 3.8}, "CCSD(T) against ωB97M-V": {"on_each_member's_sign": {"agree": 4, "disagree": 0}, "on_each_pair's_order": {"agree": 6, "disagree": 0}, "mean_difference": 0.09, "mean_absolute_difference_as_percent_of_the_mean_size": 4.5, "mean_absolute_difference_in_changes_between_members_as_percent_of_their_mean_size": 2.8}}}, {"quantity": "the threshold at 0 K of dissociative ionisation, in eV", "methods_and_checks": ["A threshold is the least energy that an electron has to bring for the parts at rest, with no barrier or resonance calculated, and a negative one means that the step gives out energy. Single points in PySCF, in a triple-zeta basis with diffuse functions (quadruple zeta for CCSD(T)), on ωB97X-D3(BJ) structures, with a shared spin–orbit shift and, unless the value is vertical, zero-point energy. A member may never have been made. Each ion has the lowest form that any start reached. Other isomers weren't searched for, and may lie lower. The check that follows covers only the members that are marked as within it. On 16 measured thresholds of dissociative ionisation (of halomethanes, three hydrides and three carbonyls), ωB97M-V is off by a mean of 0.25 eV (2.1%), which passes the limit of 3% that was set beforehand, as do its trends."], "members": [{"member": "e⁻ + HNO → NO⁺ + H + 2 e⁻ (X = H)", "ωB97M-V": 11.33, "PBE0-D3(BJ)": 11.44, "r²SCAN-D4": 11.47, "B2GP-PLYP-D3(BJ)": 11.17, "CCSD(T)": 11.21}, {"member": "e⁻ + ClNO → NO⁺ + Cl + 2 e⁻ (X = Cl)", "ωB97M-V": 10.89, "PBE0-D3(BJ)": 11.24, "r²SCAN-D4": 11.49, "B2GP-PLYP-D3(BJ)": 10.81, "CCSD(T)": 10.74}, {"member": "e⁻ + BrNO → NO⁺ + Br + 2 e⁻ (X = Br)", "ωB97M-V": 10.33, "PBE0-D3(BJ)": 10.81, "r²SCAN-D4": 11.11, "B2GP-PLYP-D3(BJ)": 10.39, "CCSD(T)": 10.3}, {"member": "e⁻ + NOI → NO⁺ + I + 2 e⁻ (X = I)", "ωB97M-V": 9.77, "PBE0-D3(BJ)": 10.31, "r²SCAN-D4": 10.59, "B2GP-PLYP-D3(BJ)": 9.89, "CCSD(T)": 9.81}], "agreement": {"margin": 0.05, "all methods": {"on_each_member's_sign": {"agree": 4, "disagree": 0}, "on_each_pair's_order": {"agree": 5, "disagree": 0, "too_close_to_tell": 1}}, "PBE0-D3(BJ) against ωB97M-V": {"on_each_member's_sign": {"agree": 4, "disagree": 0}, "on_each_pair's_order": {"agree": 6, "disagree": 0}, "mean_difference": 0.37, "mean_absolute_difference_as_percent_of_the_mean_size": 3.5, "mean_absolute_difference_in_changes_between_members_as_percent_of_their_mean_size": 27.1}, "r²SCAN-D4 against ωB97M-V": {"on_each_member's_sign": {"agree": 4, "disagree": 0}, "on_each_pair's_order": {"agree": 5, "disagree": 0, "too_close_to_tell": 1}, "mean_difference": 0.585, "mean_absolute_difference_as_percent_of_the_mean_size": 5.5, "mean_absolute_difference_in_changes_between_members_as_percent_of_their_mean_size": 42.4}, "B2GP-PLYP-D3(BJ) against ωB97M-V": {"on_each_member's_sign": {"agree": 4, "disagree": 0}, "on_each_pair's_order": {"agree": 6, "disagree": 0}, "mean_difference": -0.015, "mean_absolute_difference_as_percent_of_the_mean_size": 1.0, "mean_absolute_difference_in_changes_between_members_as_percent_of_their_mean_size": 18.7}, "CCSD(T) against ωB97M-V": {"on_each_member's_sign": {"agree": 4, "disagree": 0}, "on_each_pair's_order": {"agree": 6, "disagree": 0}, "mean_difference": -0.065, "mean_absolute_difference_as_percent_of_the_mean_size": 0.8, "mean_absolute_difference_in_changes_between_members_as_percent_of_their_mean_size": 12.6}}}, {"quantity": "the threshold at 0 K of dissociative attachment, with the electron on what remains, in eV", "methods_and_checks": ["A threshold is the least energy that an electron has to bring for the parts at rest, with no barrier or resonance calculated, and a negative one means that the step gives out energy. Single points in PySCF, in a triple-zeta basis with diffuse functions (quadruple zeta for CCSD(T)), on ωB97X-D3(BJ) structures, with a shared spin–orbit shift and, unless the value is vertical, zero-point energy. A member may never have been made. Each ion has the lowest form that any start reached. Other isomers weren't searched for, and may lie lower. Thresholds of attachment aren't checked against measurements."], "members": [{"member": "e⁻ + HNO → NO⁻ + H (X = H)", "ωB97M-V": 1.88, "PBE0-D3(BJ)": 1.67, "r²SCAN-D4": 1.59, "B2GP-PLYP-D3(BJ)": 1.78, "CCSD(T)": 2.0}, {"member": "e⁻ + ClNO → NO⁻ + Cl (X = Cl)", "ωB97M-V": 1.43, "PBE0-D3(BJ)": 1.47, "r²SCAN-D4": 1.61, "B2GP-PLYP-D3(BJ)": 1.41, "CCSD(T)": 1.52}, {"member": "e⁻ + BrNO → NO⁻ + Br (X = Br)", "ωB97M-V": 0.87, "PBE0-D3(BJ)": 1.04, "r²SCAN-D4": 1.22, "B2GP-PLYP-D3(BJ)": 1.0, "CCSD(T)": 1.09}, {"member": "e⁻ + NOI → NO⁻ + I (X = I)", "ωB97M-V": 0.31, "PBE0-D3(BJ)": 0.54, "r²SCAN-D4": 0.7, "B2GP-PLYP-D3(BJ)": 0.5, "CCSD(T)": 0.59}], "agreement": {"margin": 0.05, "all methods": {"on_each_member's_sign": {"agree": 4, "disagree": 0}, "on_each_pair's_order": {"agree": 5, "disagree": 0, "too_close_to_tell": 1}}, "PBE0-D3(BJ) against ωB97M-V": {"on_each_member's_sign": {"agree": 4, "disagree": 0}, "on_each_pair's_order": {"agree": 6, "disagree": 0}, "mean_difference": 0.0575, "mean_absolute_difference_as_percent_of_the_mean_size": 14.5, "mean_absolute_difference_in_changes_between_members_as_percent_of_their_mean_size": 27.5}, "r²SCAN-D4 against ωB97M-V": {"on_each_member's_sign": {"agree": 4, "disagree": 0}, "on_each_pair's_order": {"agree": 5, "disagree": 0, "too_close_to_tell": 1}, "mean_difference": 0.158, "mean_absolute_difference_as_percent_of_the_mean_size": 26.9, "mean_absolute_difference_in_changes_between_members_as_percent_of_their_mean_size": 41.9}, "B2GP-PLYP-D3(BJ) against ωB97M-V": {"on_each_member's_sign": {"agree": 4, "disagree": 0}, "on_each_pair's_order": {"agree": 6, "disagree": 0}, "mean_difference": 0.05, "mean_absolute_difference_as_percent_of_the_mean_size": 9.8, "mean_absolute_difference_in_changes_between_members_as_percent_of_their_mean_size": 19.4}, "CCSD(T) against ωB97M-V": {"on_each_member's_sign": {"agree": 4, "disagree": 0}, "on_each_pair's_order": {"agree": 6, "disagree": 0}, "mean_difference": 0.178, "mean_absolute_difference_as_percent_of_the_mean_size": 15.8, "mean_absolute_difference_in_changes_between_members_as_percent_of_their_mean_size": 12.7}}}]}